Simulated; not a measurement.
{"formula": "TlCdF3", "space_group": "R3c", "property": "relaxed structure and formation energy", "method": {"name": "r²SCAN", "program": "our DFT code", "known_error": "On oxides and halides in our tests, it missed measured formation enthalpies by 0.07 eV per atom and volumes by 1% on average. Its competing phases and elements may have used any of our builds. Put on one zero, their energies agreed within 0.13 meV per atom in nine of ten, but about one magnetic run in fifty ended in another state."}, "notes": ["A learned potential took the relaxation's first steps, and DFT finished it. No distortion of lower symmetry was looked for, except any that an order of spins or orbitals brings, so the crystal may be unstable against one.", "The values with spin–orbit coupling rest on a further run, with no atom moved. All the others leave it out. In our tests on six compounds, our DFT code and VASP differed by 0.01 eV per atom on average in the coupling's effect on the formation energy.", "The hull is built from a list of measured and predicted phases of these elements, in the same method. Most of those were relaxed by a learned potential and then loosely by DFT, which in a few left the potential's cell as it was.", "Without spin–orbit coupling, which lowers free atoms of Tl, Pb, Bi and Po, the cohesive energy is too high.", "The formation energy is relative to hcp Tl, hcp Cd and F₂ molecules.", "Without spin–orbit coupling, the gap in r²SCAN of a halide of Tl or Pb is typically about 10% too narrow.", "With spin–orbit coupling a gap in r²SCAN is usually too narrow, so it needn't be nearer the real one than the gap without."], "values": {"formation_energy_eV_per_atom": -2.259, "energy_above_hull_meV_per_atom": 0, "cohesive_energy_eV_per_atom": 3.42, "band_gap_eV": 4.39, "gap_is_direct": true, "least_direct_gap_eV": 4.39, "density_g_per_cm3": 7.33, "volume_Å3_per_atom": 16.94, "magnetic_order": "none", "formation_energy_with_spin_orbit_eV_per_atom": -2.217, "band_gap_with_spin_orbit_eV": 4.24, "least_direct_gap_with_spin_orbit_eV": 4.24, "dimensions_of_bonding": 3, "is_polar": true, "nearest_neighbours_Å": {"Cd–F": 2.22, "Tl–F": 2.79}, "neighbours": {"Tl": "9 F (3 at 2.79, 3 at 3.01 and 3 at 3.20 Å) [3 more F at 3.46 Å]", "Cd": "6 F (3 at 2.22 and 3 at 2.23 Å) [CdF₆ octahedron]", "F": "2 Cd at 2.22 and 2.23 Å (163° apart) and 3 Tl (1 at 2.79, 1 at 3.01 and 1 at 3.20 Å)"}, "shortest_distances_of_other_pairs_Å": {"Tl–Cd": 3.71}, "lowest_mixture_of_other_formulas": [{"formula": "CdF2", "space_group": "Fm-3m", "share_of_atoms": 0.6, "formation_energy_eV_per_atom": -2.495, "structure_is_from": "the Materials Project"}, {"formula": "TlF", "space_group": "Pbcm", "share_of_atoms": 0.4, "formation_energy_eV_per_atom": -1.882, "structure_is_from": "the Materials Project"}], "energy_above_that_mixture_meV_per_atom": -9}, "measured": ["Measured on TlCdF3 (perovskite (cubic), Pm-3m): density 7.309 g/cm³ (298 K, X-ray)."], "structure": {"cell": {"a": 6.246, "c": 15.04}, "sites": [["Tl", "6a", 0, 0, 0], ["Cd", "6a", 0, 0, 0.2466], ["F", "18b", 0.1157, 0.338, 0.3269]], "relaxed_in": "r²SCAN", "before_relaxation": {"source": "a calculated one from the Alexandria database", "space_group": "R3c", "cell": {"a": 6.36, "c": 15.316}, "sites": [["Tl", "6a", 0, 0, 0], ["Cd", "6a", 0, 0, 0.2478], ["F", "18b", 0.1081, 0.3355, 0.3297]]}}, "notes_on_the_results": {"notes": ["Through its 9 F, Tl shares faces with 2 Cd, edges with 6 Tl and 6 Cd, and corners with 6 Tl. Through its 6 F, Cd shares faces with 2 Tl, edges with 6 Tl, and corners with 6 Cd (Cd–F–Cd 163°).", "Another structure of this formula, one from the Materials Project in space group Pbam, lies 1 meV per atom below the crystal, which counts as a tie, and has nearly the same volume.", "No moments survive from a start with parallel spins.", "The band gap is direct, at the zone-boundary point k = (0, 0.5, 1). Here k is in the reciprocal axes of the conventional cell."]}, "run_times": {"relaxation_and_ground_state": ["The learned potential PET-MAD, first guess at the structure, which DFT may not use (10 atoms): 13 s on 4 vCPUs (AMD EPYC).", "Our DFT code, r²SCAN single point, 2 runs (10 atoms): 7 s (50 k-points) and 16 s (4×4×4 k-mesh, spin-polarised) on 4 vCPUs (Intel Xeon).", "Our DFT code, r²SCAN relaxation (10 atoms, 4×4×4 k-mesh, 8 steps): 29 s on 4 vCPUs (Intel Xeon).", "Our DFT code, r²SCAN relaxation (10 atoms, 6×6×6 k-mesh, 2 steps): 6 s on 16 vCPUs (Intel Xeon).", "Our DFT code, r²SCAN single point with band energies, 2 runs (10 atoms, 4×4×4 k-mesh): 15 s (bands at 28 k-points) and 26 s (bands at 60 k-points) on 4 vCPUs (Intel Xeon).", "Our DFT code, r²SCAN+SOC single point with band energies (10 atoms, 50 k-points, bands at 8 k-points): 24 s on 4 vCPUs (Intel Xeon).", "Our DFT code, r²SCAN+SOC single point with band energies (10 atoms, 50 k-points, with a search for the band edges over many further k-points): 10 s on 16 vCPUs (Intel Xeon).", "Together these used 13 vCPU-minutes."]}}